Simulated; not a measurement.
{"film": "amorphous In–Ga–Zn oxide (In:Ga:Zn = 4:2:3)", "defect": "a proton", "series": "Protons in whole cells of amorphous In–Ga–Zn oxides, from film to film", "method": "Plane-wave PAW DFT in our DFT code, at the one k-point (¼, ¼, ¼) and at the film's own fixed lattice. r²SCAN found the structures, with the middle of a smooth cutoff at 330 eV in the searches and then at 540 eV. HSE06, DD-PBE0 and HISS are single points at those structures, at 510 eV. DD-PBE0 has 1/ε∞ = 0.267 of exact exchange, by the film's calculated ε∞, and HISS is a double range-separated hybrid. An even number of electrons was relaxed without spin, and then tested for a lower magnetic state in r²SCAN, but not in the hybrids. \"HSE06, relaxed\" has each structure converged again in HSE06. The search alone was at the k-point (½, ½, ½). A site is named by the metals about its O in the perfect film. The proton was relaxed from three starts on every O, and from more on the lower ones, with no anneal of the film. The hydride was relaxed in holes throughout the cell, and again about the lowest. A minimum or a hop wasn't kept if its atoms that move over 0.5 Å are 20 or more, and form a chain across the cell, and so join their own images. A glass can relax for good when it's disturbed. So at low or limiting minima the defect was undone and the film relaxed, and any gain of over 0.05 eV was added back there, and at each minimum that is nearer to that film than to the first. That test can miss a gain, so a low site may still owe some of its depth to one. It can also find a gain that a form hadn't taken, which puts that form too high. At −1, H was also searched throughout the cell as a hydroxyl beside two electrons that metals trap, mostly by drawing two metals together as the O between them made way. That search was at (¼, ¼, ¼), and passed over any form whose undoing left the glass itself lower. Each such form has its own correction for images. It had no hops, so how fast it arises is unknown. The table's energies are r²SCAN single points at 540 eV on the search's structures. An O's lowest minimum may also be one that the search for hops came upon, and the low sites were searched hardest. The cell's lowest were relaxed again at 540 eV. A linear fit of ours, of the hybrids' energies to interatomic distances, then picked any further minima of charge +1 that a hybrid might put under the lowest, and up to three of those were converged too. One was passed over if it lay in another relaxed film, or if its own or a neighbour's undoing showed a gain in r²SCAN, or by that fit one of over half its depth in a hybrid. No value is the fit's. A formation energy has the Fermi level at the same method's conduction edge, with the atoms at rest, counts O from ½O₂ and H from ½H₂, and has Kumagai and Oba's correction for a charge's images, as the mean over the cell's converged structures at that charge. The level is the Fermi level at which the lowest forms that were found at the two charges tie, wherever they lie in the cell. It's counted from that edge, so one in the gap is negative. Lengths, charges and harmonic wavenumbers are r²SCAN's. In, Ga and Zn count as bonded to O within 2.65, 2.35 and 2.5 Å, and to H within 2.45, 2.2 and 2.25. A bond to O is broken or made if it passes that by 0.15 Å on both sides.", "film's_making": "The film is modelled by 6 cubic, periodic and stoichiometric cells of 168 atoms, with no surface and no hydrogen of their own. A learned potential cooled each from a melt, at 10 K/ps from 1,900 to 700 K, at no pressure. 2 more of this film's cells were dropped for beginning to crystallise. r²SCAN relaxed the cells to zero pressure, though a cube keeps a shear stress of about 1 GPa, and aged them: it put a vacancy (neutral, and +2) or a proton at each O, or a hydride beside each metal atom, relaxed, undid that and relaxed again, and kept any form that was over 0.04 eV lower with no O–O or metal–metal bond. A wider search can still find lower ones. A sputtered or ALD film isn't made so, and its structure may differ.", "known_errors": "In six cells of different compositions, r²SCAN's search for the proton went on with more starts at every O and about 70% more hops, which lowered the lowest site in one, by 0.06 eV. An anneal by a learned potential, of 32 ps at up to 900 K, then led to a deeper site in two, by 0.12 and 0.18 eV (9 and 15% of the long-range barrier), or in all six, by up to 0.5, if changes that span the cell count. None of those cells was of lowered density. Some of a site's depth in a hybrid may be a gain of the film's that r²SCAN lacks. The remaining tests were of defects at single sites in such films. Forms in five compositions were relaxed again in cells eight times as large, in r²SCAN at the lower cutoff and with no new search. Some bare vacancies then gave their electrons to the band, and fell by 0.4 to 1.5 eV (30% of r²SCAN's gap or more), so the small cell can hold forms that a film wouldn't. They were all three neutral ones whose filled level lay within 0.3 eV of the conduction edge, three of 13 from there to 0.7, and seven of nine at +1 within 0.6, but none of 13 deeper forms. With electrons kept at the defect, 39 levels moved by 0.05 eV (root mean square; 4% of that gap), and 81 formation energies by 0.06, but 20 others, in which more than five atoms move over 0.5 Å, by 0.18 (15%). At the same structures, 16 r²SCAN levels differed in VASP by 0.04 eV, and 40 formation energies by 0.07 (root mean squares; 3 and 5% of the gap). From each method's conduction edge, 29 levels lay on average 0.57 eV higher in r²SCAN than in the RPA with G₀W₀'s edge, and 0.40 higher in HSE06 (19 and 14% of G₀W₀'s gap). DD-PBE0's and HISS's differed from the RPA's by 2 and 5% of it (root mean squares), though their gaps are 17% wider. Those tests were made before the hydroxyl was searched at −1. With about twice the starts its energy stayed within 0.05 eV at 17 of 24 sites, fell at six, by up to 0.3 eV (about 25% of r²SCAN's gap), and rose at one, by 0.4. A site then also starts from the whole cell's other minima, which lowered about one in eight, by a median of 0.3 eV and up to 1.2. Others may be missed by as much. In cells eight times as large, 20 forms with two electrons trapped beside one H were relaxed again too. Five of the nine whose filled level lay over r²SCAN's conduction edge or within 0.3 eV of it gave them to the band, but none of 11 deeper ones. With their electrons kept, their levels moved by 0.05 eV (root mean square; 3% of r²SCAN's gap). With the hydroxyl, 13 r²SCAN levels differed in VASP by 0.02 eV (2% of the gap), and 11 lay on average 0.57 eV over the RPA's, HSE06's 0.36 over, DD-PBE0's 0.04 under and HISS's 0.06 over (19, 12, 1 and 2% of G₀W₀'s gap). The correction for images puts its whole charge at the H, which by a model of two point charges lowers its level by about 0.02 eV.", "lab_check": "We found no measured thermodynamic level or formation energy of this defect in an amorphous film, so those and their trends with composition are unchecked. r²SCAN and HSE06 make H a shallow donor in crystalline ZnO, In₂O₃ and β-Ga₂O₃, as H or muonium is observed to be, while DD-PBE0 and HISS put its (+1/−1) level 0.3 eV under β-Ga₂O₃'s conduction edge. In dense amorphous InGaZnO₄ each method makes the lowest H⁺ stabler than the lowest H⁻ up to the conduction edge, in all eight cells, and in HSE06 no neutral atom was stable at any of 58 sites, as measured carriers and muons imply. A hydroxyl beside two trapped electrons, which was searched after that check, is stabler than the cell's lowest H⁺ at the edge in one of them in DD-PBE0 and HISS, and in none in r²SCAN or HSE06. With no bar set, H⁻'s filled level there (at the 50 or so sites where it stood out from the valence band) was on average 27% shallower in HSE06 than a measured state that grows with H but may be OH's, and 3 to 6% deeper in HISS and DD-PBE0. Five of hydrogen's harmonic wavenumbers in crystalline ZnO and In₂O₃ were 5.3% from measured ones in r²SCAN (root mean square, with the stretches' anharmonicity taken out), which just misses our bar of 5%. HSE06's gap of amorphous InGaZnO₄ is 21% under measured ones, and DD-PBE0's and HISS's are 8 to 9% over.", "cell": {"name": "cell 2", "atoms": "In32 Ga16 Zn24 O96", "side_Å": 12.93, "film's_density_g/cm³": 6.04, "defects_per_cm³": "5e+20"}, "table_in_r²SCAN": {"columns": "the O and its metals; and at its lowest minimum, H's distances to that O and to the next in Å, the furthest move of an atom of the film in Å, and the energy. Energies are in eV, over the table's lowest.", "rows": ["72 Ga2Zn2 1.052 1.46 0.6 1.20", "73 In2Zn2 1.007 1.61 0.6 1.06", "74 In2Zn2 0.970 2.40 1.3 1.18", "75 In3Zn 0.982 2.04 0.4 1.35", "76 In4 0.984 1.86 0.3 0.98", "77 In3Zn 0.972 2.32 0.6 1.07", "78 In4 0.979 2.05 0.4 1.47", "79 InGaZn 0.970 2.47 0.2 1.20", "80 In2Zn2 0.970 2.54 0.9 1.21", "81 In2Zn 1.063 1.48 0.7 0.49", "82 In3Zn 0.974 2.30 0.6 1.45", "83 Ga2Zn 1.008 1.66 0.8 0.93", "84 In2Zn 1.037 1.46 0.4 0.52", "85 InGaZn 0.985 2.08 0.2 0.66", "86 InGa2 1.008 1.67 0.5 1.22", "87 In2Ga 1.062 1.41 0.3 0.45", "88 In2Ga 0.971 1.96 1.0 0.76", "89 InGa2Zn 1.018 1.65 1.0 0.66", "90 InGaZn 1.060 1.52 0.7 1.37", "91 In4 1.003 1.71 0.6 1.18", "92 In2Zn2 0.969 2.43 1.1 1.13", "93 GaZn3 0.975 2.10 0.9 1.26", "94 InGa2 0.989 2.00 0.3 1.07", "95 InZn2 0.973 2.59 0.2 0.85", "96 In2Ga 0.985 2.09 0.3 0.78", "97 InGa2 0.985 2.13 0.3 1.60", "98 InGa2 0.996 1.90 0.8 1.22", "99 InGaZn 1.035 1.48 0.2 0.42", "100 In2Zn2 1.026 1.51 0.6 0.47", "101 In2Zn2 0.983 2.05 0.5 1.24", "102 In2Zn2 0.971 2.22 1.1 1.05", "103 InGa2 1.050 1.59 0.6 1.64", "104 In2Ga 1.006 1.73 0.4 1.00", "105 In2Zn2 0.979 2.25 1.4 0.80", "106 In2Zn2 0.972 2.06 1.2 1.13", "107 InGaZn2 1.031 1.59 0.9 1.27", "108 In2Ga 1.000 1.83 0.6 1.39", "109 In3 0.995 1.82 0.5 0.30", "110 In3 0.973 2.24 0.4 0.79", "111 GaZn3 0.981 2.01 1.1 1.29", "112 In3Ga 0.993 1.84 0.4 1.33", "113 In3 0.975 2.19 0.3 0.95", "114 In2Ga 0.974 2.00 1.1 1.13", "115 In2GaZn 0.970 2.23 1.0 1.76", "116 InGaZn 1.026 1.48 0.5 0.43", "117 InGaZn 0.983 2.05 0.3 1.02", "118 In2Ga 0.970 2.36 1.5 0.90", "119 InGaZn2 1.001 1.66 1.2 0.73", "120 InZn3 0.990 1.80 0.5 0.95", "121 In2GaZn 0.995 1.84 0.4 1.39", "122 In2GaZn 0.982 1.93 0.8 0.92", "123 Zn4 0.997 1.77 1.0 1.60", "124 In2GaZn 0.977 1.94 0.4 0.88", "125 In2Zn2 0.981 1.96 1.4 0.48", "126 In2GaZn 0.993 1.66 1.4 1.13", "127 In3Zn 0.977 2.05 0.3 0.73", "128 Ga2Zn2 0.975 2.15 0.8 1.92", "129 In2Zn 0.970 2.45 0.8 0.81", "130 InGa2Zn 0.993 1.71 1.1 0.99", "131 In2GaZn 0.975 1.97 0.3 1.34", "132 In3Zn 0.994 1.68 0.7 1.54", "133 InGaZn 1.006 1.67 0.5 0.86", "134 In2Zn2 0.968 2.46 1.7 0.85", "135 InGaZn2 0.988 1.63 1.3 0.33", "136 In3 0.976 2.29 0.3 0.82", "137 InGaZn2 0.982 1.86 0.5 0.58", "138 In3Ga 0.992 1.72 0.5 0.70", "139 InZn3 0.968 2.55 0.9 0.59", "140 In2Zn 0.984 1.85 0.8 0.00", "141 InGaZn2 0.996 1.85 1.0 0.85", "142 InGaZn 0.978 2.12 0.4 0.97", "143 In2Zn2 0.995 1.82 0.8 1.00", "144 In3Zn 1.025 1.53 0.6 0.51", "145 In2Zn2 1.023 1.63 0.6 1.18", "146 In2GaZn 0.969 2.03 0.3 0.88", "147 In2Ga 1.039 1.46 0.3 0.74", "148 Ga2Zn 1.092 1.43 0.4 0.84", "149 In4 0.977 2.01 1.0 1.07", "150 In4 0.977 1.94 0.6 0.72", "151 In4 0.991 1.83 0.6 1.85", "152 InGaZn 1.003 1.77 0.5 1.18", "153 In3Zn 1.047 1.41 0.6 1.10", "154 InGa2 1.014 1.63 0.2 0.83", "155 In3Zn 0.975 2.39 1.6 0.86", "156 In2GaZn 0.975 2.23 0.6 0.82", "157 In2Ga2 0.972 2.02 0.4 0.96", "158 In2Ga 0.989 1.72 0.9 0.53", "159 In3Zn 0.984 1.78 1.2 0.68", "161 GaZn2 0.974 2.04 0.4 0.72", "162 GaZn2 0.985 1.74 1.9 0.62", "163 In2GaZn 0.970 2.49 1.0 0.73", "164 In2Ga 0.980 1.99 0.4 0.43", "165 In2Zn 0.989 1.86 0.9 0.46", "166 In2GaZn 0.978 2.32 0.5 1.17", "167 InZn2 0.983 1.85 0.3 0.72"], "mean_eV": 0.96, "standard_deviation_eV": 0.36, "mean_by_metals_eV": {"In2Zn": "0.45 at 5 sites", "In3": "0.72 at 4 sites", "InGaZn2": "0.75 at 5 sites", "In2Ga": "0.81 at 10 sites", "InGaZn": "0.90 at 9 sites", "In2Zn2": "0.98 at 13 sites", "In3Zn": "1.03 at 9 sites", "In2GaZn": "1.10 at 10 sites", "In4": "1.21 at 6 sites", "InGa2": "1.26 at 6 sites"}}, "O_on_which_no_minimum_was_kept": {"InGa2Zn": 1}, "cell's_gap_eV": {"r²SCAN": 1.25, "HSE06": 2.36, "DD-PBE0": 3.23, "HISS": 3.31, "HSE06, relaxed": 2.39}, "lowest_at_charge_+1": [{"site": "O 140 (In2Zn)", "its_metals_in_the_perfect_film_(and_how_many_O_each_has)": "Zn at 2.06 Å (5 O), In at 2.10 Å (5 O), In at 2.14 Å (6 O)", "hydrogen_is": "a hydroxyl", "hydrogen": [{"nearest_O_Å": 0.985, "next_O_Å": 1.84, "between_those_O_Å": 2.81, "nearest_O's_metals": "In at 2.17 Å (5 O), In at 2.23 Å (6 O)", "Bader_charge_e": 0.6}], "H's_wavenumbers_cm⁻¹": [3336, 1111, 753], "film's_change": {"furthest_move": "Zn by 0.78 Å", "move_over_0.5_Å": "1 Zn and 2 O", "bonds_broken": "1 Zn–O", "bonds_made": "1 Zn–O"}, "atoms_within_3.5_Å_xyz": "H 0.00 0.00 0.00; O 0.77 -0.55 0.27; O -1.49 1.07 -0.14; In 0.42 -0.95 2.43; Zn -0.40 2.61 -0.34; In 2.21 -0.84 -1.34; O -0.51 1.07 2.63; In -2.43 0.55 1.68; O -1.57 -1.48 2.15; In -2.73 0.23 -1.56; Zn -1.88 -2.53 0.46; O 0.96 -0.67 -3.00; O 0.53 2.52 -2.06; O -1.30 -2.43 -1.90; O -3.21 -0.93 0.27", "formation_energy_eV": {"r²SCAN": -1.53, "HSE06": -1.4, "DD-PBE0": -1.05, "HISS": -1.12, "HSE06, relaxed": -1.36}}, {"site": "O 109 (In3)", "its_metals_in_the_perfect_film_(and_how_many_O_each_has)": "In at 2.08 Å (5 O), In at 2.11 Å (6 O), In at 2.15 Å (5 O)", "hydrogen_is": "a hydroxyl", "hydrogen": [{"nearest_O_Å": 0.995, "next_O_Å": 1.82, "between_those_O_Å": 2.82, "nearest_O's_metals": "In at 2.23 Å (5 O), In at 2.26 Å (6 O), In at 2.31 Å (5 O)", "Bader_charge_e": 0.61}], "H's_wavenumbers_cm⁻¹": [3155, 1148, 976], "film's_change": {"furthest_move": "O by 0.45 Å"}, "atoms_within_3.5_Å_xyz": "H 0.00 0.00 0.00; O -0.09 0.91 -0.40; O 0.15 -1.69 0.67; O -1.94 -1.14 -1.15; In 1.77 1.82 0.42; In -2.37 0.82 -0.79; O 1.31 0.80 2.17; In 0.65 0.74 -2.53; O 1.45 -1.26 -1.96; Ga 0.80 -2.54 -0.84; In 1.71 -1.26 2.09; In -1.96 -2.29 0.62; O 2.49 1.29 -1.51; O 3.16 -1.00 0.56; O -1.46 1.76 -2.56", "formation_energy_eV": {"r²SCAN": -1.22, "HSE06": -1.03, "DD-PBE0": -0.67, "HISS": -0.67, "HSE06, relaxed": -1.0}}], "lowest_H⁻_at_charge_−1,_from_144_starts": [{"hydrogen_is": "H on metal", "hydrogen": [{"nearest_O_Å": 2.476, "its_metals": "Zn at 1.67 Å (3 O), In at 1.97 Å (5 O)", "Bader_charge_e": -0.42}], "H's_wavenumbers_cm⁻¹": [1375, 1094, 522], "film's_change": {"furthest_move": "O by 0.77 Å", "move_over_0.5_Å": "1 O", "bonds_broken": "1 Zn–O", "bonds_made": "1 In–O"}, "atoms_within_3.5_Å_xyz": "H 0.00 0.00 0.00; Zn 1.40 0.36 0.84; In -0.27 -1.95 0.05; O -1.86 1.37 -0.90; O 1.59 -1.60 1.21; O 1.60 1.86 -1.40; Zn -0.26 2.53 -1.29; O -1.34 -1.90 -1.83; In -1.72 0.03 -2.52; O 1.03 0.86 2.74; O -1.83 -2.19 1.46; Zn -2.72 1.50 0.84; O 1.34 -2.35 -1.96; O -0.22 1.52 -3.12", "formation_energy_eV": {"r²SCAN": 0.66, "HSE06": 0.5, "DD-PBE0": 0.11, "HISS": 0.04, "HSE06, relaxed": 0.46}}, {"hydrogen_is": "H on metal", "hydrogen": [{"nearest_O_Å": 2.666, "its_metals": "Ga at 1.60 Å (3 O), Zn at 1.85 Å (4 O)", "Bader_charge_e": -0.44}], "H's_wavenumbers_cm⁻¹": [1754, 958, 664], "film's_change": {"furthest_move": "O by 1.03 Å", "move_over_0.5_Å": "1 O and 1 Ga", "bonds_broken": "2 Ga–O"}, "atoms_within_3.5_Å_xyz": "H 0.00 0.00 0.00; Ga -0.47 -1.44 0.52; Zn -1.27 1.34 0.00; O 0.04 2.42 1.11; O -1.19 1.38 -2.01; O 0.89 -2.57 -0.10; O -1.96 -1.85 -0.52; O 1.96 -0.45 1.88; O -2.54 0.48 1.23; O -0.79 -1.40 2.40; Zn 2.59 -1.38 0.35; O 2.69 -0.75 -1.44; In -2.14 -0.59 -2.37; O -0.25 -0.95 -3.30; Ga 1.86 2.80 0.79; In 1.47 -1.85 -2.55; Ga -1.83 0.31 2.97", "formation_energy_eV": {"r²SCAN": 0.88, "HSE06": 0.81, "DD-PBE0": 0.43, "HISS": 0.38, "HSE06, relaxed": 0.77}}], "level_(+1/−1)_with_H⁻_alone_at_−1,_from_the_conduction_edge_eV": {"r²SCAN": 1.09, "HSE06": 0.95, "DD-PBE0": 0.58, "HISS": 0.58, "HSE06, relaxed": 0.91}, "methods_agree_on_its_sign": true, "lowest_hydroxyls_beside_two_trapped_electrons_at_charge_−1,_from_400_starts": [{"hydrogen_is": "a hydroxyl", "hydrogen": [{"nearest_O_Å": 0.983, "next_O_Å": 1.83, "between_those_O_Å": 2.81, "nearest_O's_metals": "Ga at 1.95 Å (5 O), Zn at 2.08 Å (3 O)", "Bader_charge_e": 0.6}], "trapped_electrons": {"of_the_highest_filled_level": "In with 3 O has 24% (and gains 0.76 e), Zn with 3 O has 16% (and gains 0.29 e)", "closest_of_those_metals": "In–Zn at 2.59 Å, against 3.27 in the perfect film"}, "H's_wavenumbers_cm⁻¹": [3360, 1048, 873], "film's_change": {"furthest_move": "O by 1.10 Å", "move_over_0.5_Å": "1 O, 1 Zn and 1 In", "bonds_broken": "2 In–O and 1 Zn–O"}, "atoms_within_3.5_Å_xyz": "H 0.00 0.00 0.00; O 0.36 0.34 0.85; O -0.64 -0.66 -1.58; Ga 1.04 -1.21 1.82; Zn -1.07 1.80 1.23; O 0.81 -2.46 0.49; Ga 0.70 0.07 -2.59; In -2.68 -0.15 0.67; Zn 3.00 -0.06 -0.22; In -0.69 -2.86 -0.85; O 2.35 -0.34 -1.94; O -0.66 3.09 -0.12; O 2.72 -0.31 1.68; O -2.17 -2.35 0.72", "formation_energy_eV": {"r²SCAN": 0.56, "HSE06": 0.32, "DD-PBE0": -0.04, "HISS": 0.04, "HSE06, relaxed": 0.29}, "notes": ["Here, in r²SCAN, the highest filled level lies over the conduction edge or within 0.3 eV of it, so in a larger cell the band may take its electrons."]}, {"hydrogen_is": "a hydroxyl", "hydrogen": [{"nearest_O_Å": 0.97, "next_O_Å": 2.07, "between_those_O_Å": 2.68, "nearest_O's_metals": "Zn at 1.95 Å (4 O), In at 2.15 Å (6 O)", "Bader_charge_e": 0.59}], "trapped_electrons": {"of_the_highest_filled_level": "In with 4 O has 21% (and gains 0.64 e), In with 5 O has 14% (and gains 0.43 e)", "closest_of_those_metals": "In–In at 2.98 Å, against 3.25 in the perfect film"}, "H's_wavenumbers_cm⁻¹": [3656, 892, 638], "film's_change": {"furthest_move": "O by 2.19 Å", "move_over_0.5_Å": "4 O", "bonds_broken": "5 In–O, 2 Ga–O and 1 Zn–O", "bonds_made": "2 In–O and 1 Ga–O"}, "atoms_within_3.5_Å_xyz": "H 0.00 0.00 0.00; O -0.54 -0.13 0.80; O 0.80 1.88 -0.37; Zn 0.76 0.17 2.22; O -0.90 0.62 -2.13; Zn -0.99 2.45 0.08; In -0.96 -2.20 1.18; O 0.63 -2.48 -0.83; In -2.55 -0.08 -0.98; O -2.63 1.42 0.39; O -2.10 -2.08 -0.69; In 0.94 1.71 -2.43; O 0.80 -1.79 2.45; Ga 2.44 2.02 0.42; O 2.21 -0.07 -2.42; O 2.55 0.86 1.89; Ga 1.99 -1.85 -1.92", "formation_energy_eV": {"r²SCAN": 0.63, "HSE06": 0.3, "DD-PBE0": -0.07, "HISS": -0.13, "HSE06, relaxed": 0.27}, "notes": ["Here, in r²SCAN, the highest filled level lies over the conduction edge or within 0.3 eV of it, so in a larger cell the band may take its electrons.", "The film doesn't go back once this form is undone, but in r²SCAN stays 0.63 eV over where it began, which could hide a gain of its own."]}, {"hydrogen_is": "a hydroxyl", "hydrogen": [{"nearest_O_Å": 0.968, "next_O_Å": 2.37, "between_those_O_Å": 2.79, "nearest_O's_metals": "Zn at 1.96 Å (4 O), In at 2.23 Å (6 O)", "Bader_charge_e": 0.56}], "trapped_electrons": {"of_the_highest_filled_level": "Ga with 3 O has 21% (and gains 0.63 e), In with 4 O has 14% (and gains 0.44 e)", "closest_of_those_metals": "Ga–In at 2.68 Å, against 3.41 in the perfect film"}, "H's_wavenumbers_cm⁻¹": [3705, 855, 600], "film's_change": {"furthest_move": "O by 1.77 Å", "move_over_0.5_Å": "2 O", "bonds_broken": "1 Ga–O", "bonds_made": "1 In–O"}, "atoms_within_3.5_Å_xyz": "H 0.00 0.00 0.00; O -0.56 0.10 0.79; O -0.95 1.42 -1.64; Zn 0.72 0.33 2.26; O 0.53 -2.37 -0.77; In -1.09 -2.02 1.26; Zn -1.29 2.46 -0.01; In -2.60 -0.05 -1.15; O -2.18 -2.01 -0.60; Ga 2.27 2.01 0.20; O 0.68 -1.65 2.47; In 1.02 1.97 -2.16; Ga 1.94 -1.73 -1.80; O 2.48 0.90 1.76; O -2.89 1.34 0.38; O 2.16 -0.01 -2.43", "formation_energy_eV": {"r²SCAN": 0.69, "HSE06": 0.49, "DD-PBE0": 0.12, "HISS": 0.18, "HSE06, relaxed": 0.46}, "notes": ["Here, in r²SCAN, the highest filled level lies over the conduction edge or within 0.3 eV of it, so in a larger cell the band may take its electrons.", "The film doesn't go back once this form is undone, but in r²SCAN stays 1.40 eV over where it began, which could hide a gain of its own."]}], "that_level_with_the_lower_of_H⁻_and_a_hydroxyl_beside_two_trapped_electrons_eV": {"r²SCAN": 1.05, "HSE06": 0.85, "DD-PBE0": 0.49, "HISS": 0.5, "HSE06, relaxed": 0.82}, "methods_agree_on_that_one's_sign": true, "note_on_it": "In r²SCAN it rests on a shallow trap, whose electrons the band may take in a larger cell.", "notes": ["The defect was undone at 42 minima of charge +1, and the film gained under 0.05 eV at each."], "run_times": ["rough r²SCAN relaxations of a search, in our DFT code, 179 runs (168 to 169 atoms): 140 to 3,099 s each on 4 vCPUs (AMD EPYC, Intel Xeon).", "r²SCAN single points at the search's sites, with the search for lower states, in our DFT code, 4 runs (169 atoms): 92 to 112 s each on one H200.", "r²SCAN relaxation and single point, in our DFT code, 4 runs (169 atoms): 13 to 19 s each on one H200.", "single points in HSE06, DD-PBE0, HISS, with the search for lower states, in our DFT code, 14 runs (168 to 169 atoms): 38 to 77 s each on one H200.", "HSE06 relaxation and single point, in our DFT code, 5 runs (168 to 169 atoms): 21 to 31 s each on one H200.", "r²SCAN relaxation and single point, in our DFT code, 6 runs (168 to 169 atoms): 169 to 605 s each on 8 vCPUs (AMD EPYC, Intel Xeon).", "rough r²SCAN relaxations of a search, in our DFT code (168 atoms): 41 s on 8 vCPUs (AMD EPYC).", "single points in r²SCAN, HSE06, DD-PBE0, HISS, with the search for lower states, in our DFT code (168 atoms): 125 s on one H200.", "single points in HSE06, with the search for lower states, in our DFT code (168 atoms): 36 s on one H200.", "the whole cell's rough r²SCAN force constants, by finite differences, in our DFT code, 11 runs (169 atoms): 124 to 183 s each on one H200.", "r²SCAN saddle search and single point, in our DFT code, 9 runs (169 atoms): 13 to 20 s each on one H200.", "HSE06 saddle search and single point, in our DFT code, 9 runs (169 atoms): 28 to 84 s each on one H200.", "the molecule H₂ in each method, in our DFT code (2 atoms): 179 s on 8 vCPUs (AMD EPYC).", "r²SCAN saddle search and single point, in our DFT code, 2 runs (169 atoms): 341 to 344 s each on 8 vCPUs (Intel Xeon).", "single points in HSE06, DD-PBE0, HISS, with the search for lower states, in our DFT code, 5 runs (169 atoms): 42 to 65 s each on one H100.", "HSE06 saddle search and single point, in our DFT code, 2 runs (169 atoms): 32 to 33 s each on one H100.", "the whole cell's rough r²SCAN force constants, by finite differences, in our DFT code, 2 runs (169 atoms): 152 to 166 s each on one H100.", "r²SCAN force constants by finite differences, in our DFT code, 4 runs (169 atoms): 14 to 19 s each on one H200.", "HSE06 relaxation and single point, in our DFT code, 3 runs (169 atoms): 24 to 36 s each on one H100.", "r²SCAN force constants by finite differences, in our DFT code, 3 runs (169 atoms): 537 to 826 s each on 8 vCPUs (Intel Xeon)."]}